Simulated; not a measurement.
{"formula": "Fr2TlBiCl6", "space_group": "P2_1/c", "property": "electric field gradients and quadrupole couplings", "method": {"name": "r²SCAN+rVV10", "program": "dft", "known_error": "In our tests on 74 crystals, 83 quadrupole couplings of various elements lay typically 10% from the measured ones, and within 25% four times in five, though small ones can be far off."}, "notes": ["The gradients are for atoms at rest. Vzz is the tensor's principal value of largest size. A coupling is the size of eQVzz/h, for the isotope's tabulated quadrupole moment Q (Stone, IAEA, INDC(NDS)-0833, 2021, and for Bi arXiv:2503.19488). A site's number counts its element's sites in the structure's order. The gradients are calculated with harder PAW data than usual, which can change the gradients at elements other than Bi by about a tenth.", "Spin–orbit coupling is left out, which can move the gradients at and beside Tl and Bi. In our tests it moved some heavy elements' by next to nothing, and Bi's in Bi₂Se₃ by over half.", "The remaining notes are on the crystal's structure and ground state.", "Nearly all the compounds of Fr from which the hull is built are copies of like elements' compounds, so a missing competing phase is likelier than usual.", "Without spin–orbit coupling, the gap in r²SCAN+rVV10 of a compound of Pb, Bi or Po can be far wider than the real one, as it is in PbTe and Bi₂Te₃.", "With spin–orbit coupling a gap in r²SCAN+rVV10 is usually too narrow, so it needn't be nearer the real one than the gap without."], "structure": {"cell": {"a": 7.812, "b": 8.101, "c": 13.766, "beta": 124.13}, "sites": [["Fr", "4e", 0.2355, 0.0516, 0.7508], ["Tl", "2a", 0, 0, 0], ["Bi", "2d", 0.5, 0, 0.5], ["Cl", "4e", 0.1871, 0.1872, 0.4708], ["Cl", "4e", 0.287, 0.7211, 0.4737], ["Cl", "4e", 0.3189, 0.0028, 0.265]], "relaxed_in": "r²SCAN+rVV10", "starting_structure": "a guess, made by putting other elements into another crystal's structure, with its cell estimated from like compounds, by learned potentials and a fit to DFT's volumes"}, "values": {"sites": {"Fr": {"Vzz_1e21_V_per_m2": 7.48, "asymmetry": 0.53}, "Tl": {"Vzz_1e21_V_per_m2": -1.22, "asymmetry": 0.41}, "Bi": {"Vzz_1e21_V_per_m2": 0.78, "asymmetry": 0.61, "Vzz_axis": "at 52° to its shortest bond (to Cl)", "isotope": "209Bi", "quadrupole_coupling_size_MHz": 7.93, "highest_NQR_line_MHz": 1.28}, "Cl1": {"Vzz_1e21_V_per_m2": 9.54, "asymmetry": 0.06, "isotope": "35Cl", "quadrupole_coupling_size_MHz": 18.9, "highest_NQR_line_MHz": 9.43}, "Cl2": {"Vzz_1e21_V_per_m2": 9.72, "asymmetry": 0.07, "isotope": "35Cl", "quadrupole_coupling_size_MHz": 19.2, "highest_NQR_line_MHz": 9.61}, "Cl3": {"Vzz_1e21_V_per_m2": 9.74, "asymmetry": 0.06, "isotope": "35Cl", "quadrupole_coupling_size_MHz": 19.2, "highest_NQR_line_MHz": 9.63}}}, "ground_state": {"method": "r²SCAN+rVV10", "program": "dft", "energy_above_hull_meV_per_atom": 12, "magnetic_order": "none"}, "notes_on_the_results": {"notes": ["By Löwdin's projections, Bi's p orbital along the axis of Vzz holds 0.62 electrons, and the two across it 0.62 each on average. These counts move charge from anions to cations, so they compare only between sites with like neighbours, and to about 0.03 electron. In our tests an imbalance of under 0.2 electron followed the gradient poorly."]}, "run_times": {"this_property": ["r²SCAN+rVV10 single point with electric field gradients (20 atoms, 60 k-points, 800 eV cutoff): 64 s on 16 vCPUs (Intel Xeon).", "r²SCAN+rVV10 single point (20 atoms, 60 k-points): 26 s on 16 vCPUs (AMD EPYC).", "Together these used 24 vCPU-minutes."]}}